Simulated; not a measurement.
{"formula": "Ti2Pd9Au", "space_group": "P4/mmm", "property": "optical response and colour of a metal", "method": {"name": "r²SCAN", "program": "dft", "known_error": "In our tests on 21 metals, its reflectance near 633 nm missed the measured one by 4 percentage points in the median, but by 19 to 28 in copper, TiN and AuAl₂, and in an earlier test by 38 in VN."}, "notes": ["The spectrum is that of independent particles, without local fields or spin–orbit coupling. The free electrons' damping isn't calculated, but taken as 0.1 eV. The transitions between bands are smeared by 0.1 eV, and their lifetimes, which would smooth peaks and dips, are left out.", "A reflectance is a flat surface's at normal incidence, and the colour is that of its mirror reflection in daylight. They and ε are means over polarisations. The film is free-standing and has that mean ε, and the sunlight is AM1.5G. The sphere is far smaller than the wavelength, and a value for a range is a mean over photon energy.", "The lowest plasmon is taken as the first energy at which ε₁ rises through zero with an ε₂ under 2, or under 5 if that zero is sharp. The strongest peak of energy loss can lie far higher. Over 8 eV ε₁ often grazes zero, so the plasmon can be many eV wide, and another zero could have counted. Its energy hasn't been tested against measurement."], "structure": {"cell": {"a": 3.916, "c": 11.779}, "sites": [["Ti", "2g", 0, 0, 0.3302], ["Pd", "1c", 0.5, 0.5, 0], ["Pd", "2e", 0, 0.5, 0.5], ["Pd", "2h", 0.5, 0.5, 0.3385], ["Pd", "4i", 0, 0.5, 0.1771], ["Au", "1a", 0, 0, 0]], "relaxed_in": "r²SCAN", "starting_structure": "a calculated one from the Alexandria database"}, "values": {"unscreened_plasma_energy_of_free_electrons_eV": 3.86, "least_unscreened_plasma_energy_over_polarisations_eV": 2.5, "polarisation_of_plasmon_and_onset": "across c", "lowest_plasmon_eV": 8.54, "interband_onset_eV": null, "reflectance_percent": {"450 nm": 63, "550 nm": 65, "633 nm": 66, "650 nm": 66}, "permittivity_at_633_nm": {"ε1": -4.2, "ε2": 39}, "interband_ε2": {"0.5 eV": 39, "0.75 eV": 29, "1 eV": 31, "1.25 eV": 36, "1.5 eV": 51, "2 eV": 37, "3 eV": 21, "5 eV": 5.9}, "plasmonic_quality_−ε1/ε2_at_633_nm": 0.11, "colour_CIELAB": {"L*": 84, "a*": 1, "b*": 1, "C*": 1}, "sunlight_absorbed_by_an_opaque_piece_percent": 36, "daylight_through_a_10_nm_film_percent": 12, "width_of_hyperbolic_range_eV": 0.0, "absorption_of_a_small_sphere_in_water_um2_per_um3": {"400 to 700 nm": 9.3, "700 to 1350 nm": 2.7}, "mean_interband_ε2_from_800_to_2500_nm": 36}, "ground_state": {"method": "r²SCAN", "program": "dft", "energy_above_hull_meV_per_atom": 0, "magnetic_order": "none"}, "notes_on_the_results": {"notes": ["The free electrons' plasma energy is 3.86 eV (4.4 across c and 2.5 along c). The plasmon is given for light polarised across c, where the crystal conducts best. That polarisation's ε₁ first rises through zero at 0.78 eV, but with an ε₂ of 23 that is too damped to count as a plasmon. The lowest zero that is sharp, or has little loss, is the plasmon at 8.54 eV.", "Up to 8 eV, the mean ε₂ of the transitions between bands has a local peak of 51 at 1.5 eV. For light polarised across c, the ε₂ of the transitions between bands is already over 1 at 0.3 eV, the lowest energy that is looked at, so no onset is given. A clear window, in which it stays under 1 just above the plasmon, is looked for only where the plasmon lies under 5 eV.", "The absorption of a small sphere of it in water has no strong, clear peak between 0.5 and 5 eV, but rises to 91 μm² per μm³ by 5 eV. The sphere's plasmon needs ε₁ near −3.5 and a small ε₂.", "From 0.35 eV to 0.77 eV, ε₁ is negative for one polarisation and positive for another, and that is the widest of several such stretches. But to count as hyperbolic it has to be larger in size than ε₂ in both, and no such range is 0.05 eV wide. Within that stretch it comes nearest at 0.65 eV, where ε is −24 + 26i across c and 39 + 43i along c."]}, "run_times": {"this_property": ["r²SCAN single point with independent-particle optics (12 atoms, 324 k-points, 162-point k-mesh for the optics, 215 bands, k·p interpolation between the k-points): 3.3 min on 4 vCPUs (AMD EPYC)."]}}